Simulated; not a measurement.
{"formula": "La5Zn2Bi", "space_group": "I4/mcm", "property": "a calculation that gave no result", "of": {"calculation": "magnetocrystalline anisotropy", "settings": {"functional": "r2SCAN", "self-consistent": false}}, "method": {"name": "magnetocrystalline anisotropy, for the crystal as relaxed in r²SCAN", "program": "dft"}, "caution": "The crystal's structure or ground state is in some doubt; see the notes after the results.", "structure": {"cell": {"a": 8.717, "c": 13.255}, "sites": [["La", "4c", 0, 0, 0], ["La", "16l", 0.153, 0.653, 0.1424], ["Zn", "8h", 0.3567, 0.8567, 0], ["Bi", "4a", 0, 0, 0.25]], "relaxed_in": "r²SCAN", "starting_structure": "a calculated one from the Alexandria database"}, "ground_state": {"method": "r²SCAN", "program": "dft", "energy_above_hull_meV_per_atom": 20, "magnetic_order": "ferromagnetic"}, "notes_on_the_results": {"notes": ["The anisotropy is not settled, since the spins' response to spin–orbit coupling could not be solved.", "The remaining notes are on the crystal's structure and ground state.", "DFT often gives a metal weak moments that the real one lacks, so this one's may not be real."]}, "run_times": {"this_calculation": ["r²SCAN single point with force-theorem magnetic anisotropy, stopped by an error, 2 runs (16 atoms, 75 k-points, spin-polarised): 83 s to 4.2 min each on 16 vCPUs (Intel Xeon)."]}}